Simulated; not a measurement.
{"formula": "Nb8C2N", "space_group": "C2/m", "property": "relaxed structure and formation energy", "method": {"name": "r²SCAN", "program": "dft", "known_error": "On alloys and other crystals with few anions or none in our tests, it missed measured formation enthalpies by 0.05 eV per atom and volumes by 1.5% on average. Its competing phases and elements may have used any of our builds. Put on one zero, their energies agreed within 0.13 meV per atom in nine of ten, but about one magnetic run in fifty ended in another state."}, "notes": ["A learned potential took the relaxation's first steps, and DFT finished it. No distortion of lower symmetry was looked for, except any that an order of spins or orbitals brings, so the crystal may be unstable against one.", "The hull is built from a list of measured and predicted phases of these elements, in the same method. Most of those were relaxed by a learned potential and then loosely by DFT, which in a few left the potential's cell as it was.", "In our tests the cohesive energies of 22 transition metals missed by 0.4 eV per atom on average, and a compound carries its elements' errors in proportion.", "The states at the Fermi level are averaged over about 0.1 eV.", "A label such as Nb1 counts that element's sites, in the structure's order.", "The formation energy is relative to bcc Nb, graphite and N₂ molecules.", "Our list of phases has no other structure of this formula, so none was compared."], "values": {"formation_energy_eV_per_atom": -0.527, "energy_above_hull_meV_per_atom": 83, "cohesive_energy_eV_per_atom": 7.02, "band_gap_eV": 0.0, "states_at_fermi_level_per_eV_per_atom": 0.5, "unenhanced_sommerfeld_coefficient_mJ_per_K2_per_mol_of_atoms": 1.19, "density_g_per_cm3": 7.89, "volume_Å3_per_atom": 14.94, "magnetic_order": "none", "dimensions_of_bonding": 3, "is_polar": false, "nearest_neighbours_Å": {"Nb–N": 2.06, "Nb–C": 2.12}, "neighbours": {"Nb1": "1 N at 2.06 Å, 1 C at 2.17 Å (N–Nb–C 139°) and 10 Nb at 2.74 to 3.21 Å", "Nb2": "3 C (1 at 2.18, 1 at 2.31 and 1 at 2.33 Å) and 12 Nb at 3.05 to 3.21 Å", "Nb3": "1 C at 2.12 Å, 1 N at 2.19 Å (C–Nb–N 137°) and 13 Nb at 2.74 to 3.52 Å", "C": "6 Nb at 2.12 to 2.33 Å [CNb₆ octahedron, uneven bonds]", "N": "6 Nb (2 at 2.06 and 4 at 2.19 Å) [NNb₆ octahedron, angles 86 to 94°]"}, "lowest_mixture_of_other_formulas": [{"formula": "Nb2C", "space_group": "Pnma", "share_of_atoms": 0.545, "formation_energy_eV_per_atom": -0.591, "structure_is_from": "the Materials Project"}, {"formula": "Nb2N", "space_group": "P-31m", "share_of_atoms": 0.273, "formation_energy_eV_per_atom": -1.052, "structure_is_from": "the Materials Project"}, {"formula": "Nb", "share_of_atoms": 0.182}], "energy_above_that_mixture_meV_per_atom": 83}, "structure": {"cell": {"a": 9.663, "b": 7.339, "c": 4.64, "beta": 92.43}, "sites": [["Nb", "4i", 0.1602, 0, 0.7203], ["Nb", "4i", 0.3888, 0, 0.2426], ["Nb", "8j", 0.116, 0.2116, 0.2387], ["C", "4i", 0.3851, 0, 0.7392], ["N", "2a", 0, 0, 0]], "relaxed_in": "r²SCAN", "before_relaxation": {"source": "a calculated one from the Alexandria database", "space_group": "C2/m", "cell": {"a": 9.699, "b": 7.401, "c": 4.66, "beta": 92.55}, "sites": [["Nb", "4i", 0.1609, 0, 0.7196], ["Nb", "4i", 0.3892, 0, 0.2433], ["Nb", "8j", 0.1161, 0.2117, 0.2391], ["C", "4i", 0.3855, 0, 0.7404], ["N", "2a", 0, 0, 0]]}}, "notes_on_the_results": {"notes": ["Through their 1 C and 1 N, Nb1 and Nb3 each share corners with 10 Nb (Nb–N/C–Nb 86 to 180°). Through its 3 C, Nb2 shares edges with 2 Nb, and corners with 11 Nb (Nb–C–Nb 87 to 180°).", "No lower state came from starting with parallel or opposed spins."]}, "run_times": {"relaxation_and_ground_state": ["The learned potential PET-MAD, first guess at the structure, which DFT may not use (11 atoms): 7 s on 4 vCPUs (AMD EPYC).", "r²SCAN single point, 2 runs (11 atoms): 13 s (72 k-points, spin-polarised) and 14 s (192 k-points, light settings) on 4 vCPUs (Intel Xeon).", "r²SCAN single point, 9 runs: from 7 s (11 atoms, 192 k-points, spin-polarised, light settings) to 16 s (22 atoms, 96 k-points, spin-polarised, light settings) on 16 vCPUs (Intel Xeon), summing to 94 s.", "r²SCAN relaxation, 2 runs (11 atoms): 12 s (240 k-points, 6 steps) and 17 s (576 k-points, 3 steps) on 16 vCPUs (Intel Xeon).", "r²SCAN single point with band energies (11 atoms, 288 k-points, bands at 393 k-points): 19 s on 16 vCPUs (Intel Xeon).", "Together these used 40 vCPU-minutes."]}}